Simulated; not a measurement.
{"formula": "Ni2ZnGa", "space_group": "P4/mmm", "property": "orbital make-up of the electronic states", "method": {"name": "r²SCAN, with Löwdin's projections of the states", "program": "our DFT code", "known_error": "In our tests on 61 crystals, our DFT code and VASP agreed within 0.05 eV on a centre and 1 point on a share nine times in ten, but another choice of orbitals often changes a share by 10 to 60% of itself, and typically moves a centre by 0.1 eV, or by 0.3 for an early metal's d and 0.7 for a metal's p."}, "notes": ["Our DFT code projects the states on free atoms' orbitals, made orthogonal by Löwdin's method, and our own script averages over energy, so counts and shares are approximate.", "A shell's centre is the mean energy of the middle 80% of its filled states, over all its element's atoms, and its marks are the means around their 10% and 90% points. Its count includes its share of the bonds, so a formally empty shell has one too.", "In our tests against measurement (in arXiv:1505.05245 and arXiv:2007.11150), r²SCAN put the d states of Zn and Cd 1.6 to 3.2 eV too high.", "Energies are from the Fermi level, and states are counted down to −12 eV, or −17 for Zn 3d, Ga 4s and Ga 4p. A shell may have gaps between its marks, so its centre is a mean and needn't be a level. Weight in a distant band can pull a mark far out, and the centre too.", "Densities of states are of both spins, and are converged to about 5%, except beside narrow peaks and in dips. Those at the Fermi level are averaged over about 0.1 eV, so beside a steep edge they take in its tail.", "The rest of the states lies in shells that aren't named, such as most elements' outer s, or in no orbital, as between the atoms. Most metals' empty p shells aren't projected on, so their neighbours' counts and shares take in part of that weight."], "caution": "The crystal's structure or ground state is in some doubt; see the notes after the results.", "structure": {"cell": {"a": 2.882, "c": 5.657}, "sites": [["Ni", "2g", 0, 0, 0.2557], ["Zn", "1c", 0.5, 0.5, 0], ["Ga", "1d", 0.5, 0.5, 0.5]], "relaxed_in": "r²SCAN", "starting_structure": "a calculated one from the Open Quantum Materials Database"}, "values": {"filled_shells": {"Ni 3d": {"electrons_per_atom": 9.0, "centre_eV": -2.03, "lower_mark_eV": -3.7, "upper_mark_eV": -1.0}, "Zn 3d": {"electrons_per_atom": 10.0, "centre_eV": -7.53, "lower_mark_eV": -7.9, "upper_mark_eV": -6.9}, "Ga 4s": {"electrons_per_atom": 1.2, "centre_eV": -7.82, "lower_mark_eV": -10.9, "upper_mark_eV": -4.1}, "Ga 4p": {"electrons_per_atom": 2.6, "centre_eV": -4.67, "lower_mark_eV": -8.9, "upper_mark_eV": -1.4}}, "states_at_the_fermi_level_per_eV_per_atom": 0.5, "mean_states_per_eV_per_atom_in_ranges_from_the_fermi_level": {"−1.5 to 0 eV": 0.96, "−0.3 to 0 eV": 0.65, "0 to 0.3 eV": 0.43, "0 to 1.5 eV": 0.31}, "shares_at_the_fermi_level_percent": {"Ni 3d": 64, "Ga 4p": 14, "Ga 4s": 3, "Zn 3d": 1, "the rest": 19}, "states_at_the_fermi_level_per_eV_per_atom_of_its_element": {"Ni 3d": 0.64, "Zn 3d": 0.011, "Ga 4s": 0.054, "Ga 4p": 0.28}}, "ground_state": {"method": "r²SCAN", "program": "our DFT code", "energy_above_hull_meV_per_atom": 15, "magnetic_order": "none"}, "notes_on_the_results": {"notes": ["Within 1.5 eV of the Fermi level the density of states, per eV and atom and averaged over about 0.1 eV, is highest (3.33) at −1.45 eV. It stays above half of that from −2.23 to −1.23 eV, which reaches beyond those 1.5 eV. Within 1.5 eV of the Fermi level it is lowest (0.21) at the upper end of that range.", "The remaining notes are on the crystal's structure and ground state.", "Another structure of this formula, one from the Materials Project in space group Fm-3m, lies 13 meV per atom below the crystal."]}, "run_times": {"this_property": ["Our DFT code, r²SCAN single point with density of states (4 atoms, 1,008 k-points, 6,348-point k-mesh for the density of states): 43 s on 4 vCPUs (Intel Xeon)."]}}